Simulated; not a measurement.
{"formula": "Cs2TaCl4F2", "space_group": "C2/m", "property": "band gap", "method": {"name": "HSE06, without phonons or spin–orbit coupling", "program": "dft", "known_error": "In our one test on a magnet of a 4d or 5d metal HSE06's gap was about 2 eV wider than the measured one, and in 44 magnetic insulators of 3d metals it missed by 0.7 eV on average."}, "notes": ["Whether the gap is direct is judged in the zone of the magnetic cell, which is twice as large as the crystal's primitive cell and folds its bands.", "Spin–orbit coupling, which is left out, may change this gap.", "An atomic sphere holds only a third to three quarters of a 4d or 5d ion's spin.", "The remaining notes are on the crystal's structure and ground state.", "The magnetic orders were compared without spin–orbit coupling, which is strong on Ta, and can change which is lowest.", "r²SCAN+rVV10 can choose the wrong magnetic order, or give one to a crystal that really has none."], "structure": {"cell": {"a": 9.613, "b": 10.295, "c": 7.079, "beta": 133.27}, "sites": [["Cs", "4g", 0, 0.221, 0], ["Ta", "2c", 0, 0, 0.5], ["Cl", "4h", 0, 0.2379, 0.5], ["Cl", "4i", 0.2752, 0, 0.9692], ["F", "4i", 0.1624, 0, 0.4338]], "relaxed_in": "r²SCAN+rVV10", "starting_structure": "a calculated one, made by putting other elements into a structure from the Materials Project or the Crystallography Open Database and relaxing it with the learned potential PET-OMat"}, "values": {"band_gap_eV": 2.47, "gap_type": "direct", "least_direct_gap_eV": 2.47, "band_gap_with_spin_orbit_eV": null, "sizes_of_the_largest_moments_within_atomic_spheres_μB": {"Ta": 0.34}}, "ground_state": {"method": "r²SCAN+rVV10", "program": "dft", "energy_above_hull_meV_per_atom": 18, "band_gap_eV": 1.4, "band_gap_with_spin_orbit_eV": 1.32, "magnetic_order": "antiferromagnetic"}, "notes_on_the_results": {"notes": ["HSE06 with spin–orbit coupling isn't set up here for magnets. The change that the coupling makes in r²SCAN+rVV10 would leave a gap of 2.40 eV, but what it does to this partly filled shell there needn't hold in HSE06."]}, "run_times": {"this_property": ["HSE06 single point with band energies (18 atoms, 16 k-points, bands at 3 k-points, spin-polarised): 93 s on 16 vCPUs (Intel Xeon)."]}}